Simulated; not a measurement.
{"formula": "K2HgNpCl6", "space_group": "R3", "property": "refractive index and optical absorption", "method": {"name": "r²SCAN+rVV10 by independent particles, moved to HSE06's gap, without excitons, local fields, phonons or spin–orbit coupling", "program": "dft", "known_error": "We have no test on magnets, and in our tests on 54 other crystals with direct gaps over 1.2 eV, it missed the refractive index measured below the gap by 3% on average."}, "notes": ["In a magnet one shift for all transitions is crude, and those within an ion's own shell, which colour many such crystals, are missing. With Np, spin–orbit coupling could lower the edge by anything from almost nothing to about 1.2 eV, and no value from this spectrum is corrected for that. If p, d or f levels of Hg and Np form a band edge, spin–orbit coupling mixes them, which can brighten a weak or forbidden transition, though not one that parity forbids. r²SCAN+rVV10 misplaces the f levels of Np, so the transitions from or to them are unreliable.", "Spin–orbit coupling, which is left out, splits a partly filled f shell, and may change the gap and this spectrum markedly.", "The onsets share the error of HSE06's gap. We have no test on such magnets, and in our tests on four magnetic dioxides of actinides HSE06 missed the measured gap by 0.3 eV on average.", "Coordinates of k are in the reciprocal axes of the conventional cell.", "The remaining notes are on the crystal's structure and ground state.", "A partly filled 5f shell has several states in r²SCAN, and a calculation can end in one that is up to 0.1 eV per atom above the lowest, with another gap and another ranking of the magnetic orders.", "The ground state's moments on neptunium are the spins alone, without the orbital moments that spin–orbit coupling brings. The real moments on neptunium, and their order, may be quite different, or they may vanish.", "r²SCAN puts the filled 5f levels of neptunium too high and the empty ones too low, so the real gap may be much wider than r²SCAN's, as it was by 1.5 to 2 eV in our tests of three dioxides.", "With spin–orbit coupling a gap in r²SCAN+rVV10 is usually too narrow, so it needn't be nearer the real one than the gap without.", "r²SCAN+rVV10 can choose the wrong magnetic order, or give one to a crystal that really has none."], "caution": "The crystal's structure or ground state is in some doubt; see the notes after the results.", "structure": {"cell": {"a": 7.475, "c": 21.931}, "sites": [["K", "3a", 0, 0, 0], ["K", "3a", 0, 0, 0.4693], ["Hg", "3a", 0, 0, 0.1649], ["Np", "3a", 0, 0, 0.6512], ["Cl", "9b", 0.0592, 0.7555, 0.5797], ["Cl", "9b", 0.0684, 0.3594, 0.3853]], "relaxed_in": "r²SCAN+rVV10", "starting_structure": "a calculated one from the Alexandria database"}, "values": {"refractive_index_at_long_wavelengths": 1.71, "electronic_permittivity": 2.93, "refractive_index_at_589_nm": 1.77, "refractive_index_at_589_nm_by_polarisation": {"across c": 1.76, "along c": 1.78}, "birefringence_at_long_wavelengths": 0.012, "birefringence_at_589_nm": 0.02, "abbe_number": null, "onset_of_direct_absorption_at_1_per_μm_eV": 2.59, "onset_above_band_gap_eV": 0.05, "onset_of_direct_absorption_at_10_per_μm_eV": 3.75, "direct_absorption_at_589_nm_per_μm": 0, "efficiency_of_an_ideal_solar_cell_0.5_μm_thick_by_direct_absorption_percent": 6.9}, "ground_state": {"method": "r²SCAN+rVV10", "program": "dft", "energy_above_hull_meV_per_atom": 120, "magnetic_order": "ferromagnetic", "kind_of_order_is_decided_in_this_method": false}, "notes_on_the_results": {"notes": ["Every transition is moved up by 0.89 eV, which makes the least direct gap 2.59 eV, as in HSE06. The band gap in HSE06 is 2.55 eV, and without phonons nothing is absorbed between the two.", "The transition across r²SCAN+rVV10's least direct gap, at the zone-boundary point k = (0, 0, 1.5), is forbidden or nearly so: its Kane energy 2|p|²/m is under 0.01 eV. The first transition at that point whose mean Kane energy is 1 eV or more lies 2.88 eV higher.", "Up to 10 eV, the mean ε₂, smoothed by 0.1 eV, has 7 peaks, of which the lowest in energy and the most prominent are 0.52 at 2.7 eV, 3.9 at 5.9 eV, 3.2 at 6.9 eV and 2.9 at 7.9 eV.", "The mean index rises by 0.1305 from 656 to 486 nm, for an Abbe number of 5.9, which doesn't count, since the crystal absorbs at or near those wavelengths.", "Sunlight (AM1.5G) offers 5.6 mA/cm² above the band gap of 2.55 eV, of which a film 500 nm thick on a mirror, with no reflection at its front, absorbs 3.4. With only the radiative loss of a perfect absorber with that gap, a film's efficiency would be 6.9%.", "The remaining notes are on the crystal's structure and ground state.", "The magnetic order is undecided, since the lowest states are too close to rank with confidence. The spins lie 7.5 Å or more apart and hardly couple, so they would be paramagnetic at all but the lowest temperatures.", "The gap depends on the order: in r²SCAN+rVV10 and on the same k-points, another state, with opposed spins and no net moment, has a gap that is 0.08 eV wider."]}, "run_times": {"this_property": ["HSE06 single point with band energies, 2 runs (10 atoms, 25 k-points, bands at 4 k-points, spin-polarised): 2.5 to 3.3 min each on 16 vCPUs.", "PBEsol+U single point, 2 runs (10 atoms, 2×2×2 k-mesh, spin-polarised): 13 to 16 s each on 4 vCPUs (Intel Xeon).", "PBEsol+U search for the lowest filling of the orbitals (10 atoms, 2×2×2 k-mesh, spin-polarised, light settings): 2.8 min on 4 vCPUs (Intel Xeon).", "r²SCAN+rVV10 single point with independent-particle optics, 2 runs (10 atoms, 100 k-points, spin-polarised): 1.7 min (1 k-point for the optics, 33 empty bands) and 4.3 min (73 empty bands, k·p interpolation between the k-points) on 16 vCPUs (Intel Xeon).", "Together these used 3.4 vCPU-hours."]}}